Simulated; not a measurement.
{"formula": "Na2CoGa2O6", "space_group": "C2/m", "property": "electric field gradients and quadrupole couplings", "method": {"name": "r²SCAN+U (U = 2.3 eV on Co)", "program": "dft", "known_error": "In our tests on 74 crystals, none a known magnet or with a U, 83 quadrupole couplings lay typically 10% from the measured ones, but small ones can be far off, and in four salts with nearly degenerate d orbitals Fe's Mössbauer splittings were mostly 1.6 to 3 times too large."}, "notes": ["The gradients are for atoms at rest. Vzz is the tensor's principal value of largest size. A coupling is the size of eQVzz/h, for the isotope's tabulated quadrupole moment Q (Stone, IAEA, INDC(NDS)-0833, 2021). A site's number counts its element's sites in the structure's order.", "The gradients are those of the magnetic state, whose order, uneven filling of the orbitals or slight distortion can give a site a gradient or an asymmetry that the structure's symmetry forbids. Where it makes a site's atoms differ, the largest is given. An NQR line leaves out the hyperfine field of that order, which would split it.", "The remaining notes are on the crystal's structure and ground state.", "In our tests on oxides, the gap in r²SCAN with a U missed measured ones by 0.5 eV on average, and was about as often too wide as too narrow.", "r²SCAN+U can choose the wrong magnetic order, or give one to a crystal that really has none."], "caution": "The crystal's structure or ground state is in some doubt; see the notes after the results.", "structure": {"cell": {"a": 5.058, "b": 8.682, "c": 5.663, "beta": 107.09}, "sites": [["Na", "4g", 0, 0.1666, 0], ["Co", "2c", 0, 0, 0.5], ["Ga", "4h", 0, 0.3348, 0.5], ["O", "4i", 0.2555, 0, 0.3147], ["O", "8j", 0.2195, 0.1616, 0.6871]], "relaxed_in": "r²SCAN+U (U = 2.3 eV on Co)", "starting_structure": "a calculated one from the Alexandria database"}, "values": {"sites": {"Na": {"Vzz_1e21_V_per_m2": -1.36, "asymmetry": 0.12, "isotope": "23Na", "quadrupole_coupling_size_MHz": 3.42, "highest_NQR_line_MHz": 1.72}, "Co": {"Vzz_1e21_V_per_m2": 14.5, "asymmetry": 0.14, "isotope": "59Co", "quadrupole_coupling_size_MHz": 147, "highest_NQR_line_MHz": 31.4}, "Ga": {"Vzz_1e21_V_per_m2": 3.56, "asymmetry": 0.2, "Vzz_axis": "at 66° to its shortest bond (to O)", "isotope": "69Ga", "quadrupole_coupling_size_MHz": 14.7, "highest_NQR_line_MHz": 7.41}, "O1": {"Vzz_1e21_V_per_m2": 6.42, "asymmetry": 0.3, "isotope": "17O", "quadrupole_coupling_size_MHz": 3.98, "highest_NQR_line_MHz": 1.17}, "O2": {"Vzz_1e21_V_per_m2": 7.0, "asymmetry": 0.42, "isotope": "17O", "quadrupole_coupling_size_MHz": 4.33, "highest_NQR_line_MHz": 1.26}}}, "ground_state": {"method": "r²SCAN+U", "program": "dft", "energy_above_hull_meV_per_atom": 31, "magnetic_order": "antiferromagnetic"}, "notes_on_the_results": {"notes": ["By Löwdin's projections, Ga's p orbital along the axis of Vzz holds 0.44 electrons, and the two across it 0.45 each on average. These counts move charge from anions to cations, so they compare only between sites with like neighbours, and to about 0.03 electron. In our tests an imbalance of under 0.2 electron followed the gradient poorly.", "The remaining notes are on the crystal's structure and ground state.", "The electrons with a U may settle in several states, and this is the lowest that a search found in this cell."]}, "run_times": {"this_property": ["r²SCAN+U single point with electric field gradients (22 atoms, 180 k-points, spin-polarised): 36 s on 16 vCPUs (Intel Xeon).", "r²SCAN+U single point (22 atoms, 180 k-points, spin-polarised): 70 s on 16 vCPUs (Intel Xeon).", "Together these used 28 vCPU-minutes."]}}